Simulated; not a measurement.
{"formula": "Ag3CuF6", "space_group": "P2_1/c", "property": "orbital make-up of the electronic states", "method": {"name": "r²SCAN+U (U = 3 eV on Cu), with Löwdin's projections of the states", "program": "our DFT code", "known_error": "In our tests on eleven compounds of Cr to Ni, VASP's U, which acts on other orbitals than our DFT code's, gave the d states 1 to 9 points more of the valence edge, in one made the lowest empty state another band's, and moved the d states' centre up by up to 0.4 eV and the anion's p down by up to 0.6 in the five where those were compared, while another choice of orbitals often changes a share by 10 to 60% of itself."}, "notes": ["Our DFT code projects the states on free atoms' orbitals, made orthogonal by Löwdin's method, and our own script averages over energy, so counts and shares are approximate.", "A shell's centre is the mean energy of the middle 80% of its filled states, over all its element's atoms, and its marks are the means around their 10% and 90% points. Its count includes its share of the bonds, so a formally empty shell has one too.", "What a shell has below the lowest energy that is counted, as in the 2s bands of N, O and F, is left out, so its count can be short.", "Energies are from the valence-band top, and states are counted down to −12 eV. A shell may have gaps between its marks, so its centre is a mean and needn't be a level. Weight in a distant band can pull a mark far out, and the centre too.", "The U lowers the filled states of the shell that it acts on and raises the empty ones, so these figures depend on its size.", "The shares of the highest filled and the lowest empty state are means over any states that are degenerate with them. Those within 0.3 eV can differ, since a flatter band nearby can outweigh that state.", "The rest of the states lies in shells that aren't named, such as most elements' outer s, or in no orbital, as between the atoms. Most metals' empty p shells aren't projected on, so their neighbours' counts and shares take in part of that weight.", "The remaining notes are on the crystal's structure and ground state.", "r²SCAN+U can choose the wrong magnetic order, or give one to a crystal that really has none.", "Where Cu is beyond divalent, the gap and the moments can be false: r²SCAN with a U gave both to LaCuO₃, whose films are paramagnetic metals (Wang et al., arXiv:2504.07369, 2025)."], "caution": "The crystal's structure or ground state is in some doubt; see the notes after the results.", "values": {"filled_shells": {"Ag 4d": {"electrons_per_atom": 9.7, "centre_eV": -1.19, "lower_mark_eV": -4.0, "upper_mark_eV": -0.2}, "Cu 3d": {"electrons_per_atom": 9.1, "centre_eV": -3.46, "lower_mark_eV": -5.8, "upper_mark_eV": -1.5}, "F 2p": {"electrons_per_atom": 5.7, "centre_eV": -3.73, "lower_mark_eV": -5.5, "upper_mark_eV": -1.3}}, "shares_within_0.3_eV_of_the_valence_band_top_percent": {"Ag 4d": 79, "F 2p": 19, "Cu 3d": 1, "the rest": 1}, "shares_within_0.3_eV_of_the_conduction_band_bottom_percent": {"Ag 4d": 57, "F 2p": 36, "Cu 3d": 4, "the rest": 3}, "shares_of_the_highest_filled_state_percent": {"Ag 4d": 75, "F 2p": 22, "Cu 3d": 2, "the rest": 1}, "shares_of_the_lowest_empty_state_percent": {"Ag 4d": 63, "F 2p": 33, "the rest": 3}}, "structure": {"cell": {"a": 5.77, "b": 5.932, "c": 9.708, "beta": 126.18}, "sites": [["Ag", "2a", 0, 0, 0], ["Ag", "4e", 0.2283, 0.0607, 0.7516], ["Cu", "2d", 0.5, 0, 0.5], ["F", "4e", 0.1241, 0.2006, 0.4447], ["F", "4e", 0.2914, 0.7295, 0.4427], ["F", "4e", 0.3703, 0.0412, 0.2646]], "relaxed_in": "r²SCAN+U (U = 3 eV on Cu)", "starting_structure": "a calculated one from the Open Quantum Materials Database"}, "ground_state": {"method": "r²SCAN+U", "program": "our DFT code", "energy_above_hull_meV_per_atom": 11, "magnetic_order": "antiferromagnetic"}, "notes_on_the_results": {"notes": ["The remaining notes are on the crystal's structure and ground state.", "The electrons with a U may settle in several states, and this is the lowest that a search found in this cell.", "The crystal has moments on Ag, which has no U, and in our tests on such compounds the gap in r²SCAN+U was typically a third of HSE06's."]}, "run_times": {"this_property": ["Our DFT code, r²SCAN+U single point with density of states (20 atoms, 100 k-points, 700-point k-mesh for the density of states, spin-polarised): 9.5 min on 16 vCPUs (AMD EPYC)."]}}